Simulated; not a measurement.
{"formula": "Y2Pt2In3", "space_group": "C2/m", "property": "electric field gradients and quadrupole couplings", "method": {"name": "r²SCAN", "program": "dft", "known_error": "These runs use's own PAW data, which differ from the ground state's."}, "notes": ["The gradients are for atoms at rest. Vzz is the tensor's principal value of largest size. A coupling is the size of eQVzz/h, for the isotope's tabulated quadrupole moment Q (Stone, IAEA, INDC(NDS)-0833, 2021). A site's number counts its element's sites in the structure's order.", "Spin–orbit coupling is left out, which can move the gradients at and beside Pt and In. In our tests it moved some heavy elements' by next to nothing, and Bi's in Bi₂Se₃ by over half.", "At Y, In1 and In2, a coarser mesh of k-points may change the gradient by up to a quarter, or by 0.04 × 10²¹ V/m² where it is small.", "We haven't compared a gradient at Pt with measurement, so the known error doesn't cover it."], "caution": "Some of these results are doubtful; see the notes after them.", "values": {"sites": {"Y": {"Vzz_1e21_V_per_m2": -3.77, "asymmetry": 0.96}, "Pt": {"Vzz_1e21_V_per_m2": 6.68, "asymmetry": 0.67, "Vzz_axis": "at 21° to its shortest bond (to In)"}, "In1": {"Vzz_1e21_V_per_m2": 11.2, "asymmetry": 0.91, "isotope": "115In", "quadrupole_coupling_size_MHz": 209, "highest_NQR_line_MHz": 32.4}, "In2": {"Vzz_1e21_V_per_m2": 5.81, "asymmetry": 0.78, "isotope": "115In", "quadrupole_coupling_size_MHz": 108, "highest_NQR_line_MHz": 17.1}}}, "structure": {"cell": {"a": 10.421, "b": 4.369, "c": 7.367, "beta": 112.42}, "sites": [["Y", "4i", 0.3512, 0, 0.2049], ["Pt", "4i", 0.3464, 0, 0.7939], ["In", "2a", 0, 0, 0], ["In", "4i", 0.123, 0, 0.4427]], "relaxed_in": "r²SCAN", "starting_structure": "a calculated one from the Alexandria database"}, "ground_state": {"method": "r²SCAN", "program": "dft", "energy_above_hull_meV_per_atom": 76, "magnetic_order": "none"}, "notes_on_the_results": {"notes": ["By Löwdin's projections in the DFT code, Pt's d orbitals hold 9.03 electrons, and dxy + dx²−y² − (dxz + dyz)/2 − dz² is +0.05, with z along the axis of Vzz. These counts move charge from anions to cations, so they compare only between sites with like neighbours, and to about 0.03 electron. A positive imbalance makes Vzz more positive, but uneven p orbitals, which aren't counted, often outweigh it.", "The gradient at Pt is what is left of large parts that cancel.", "Where the asymmetry is near 1, Vzz's sign and axis say little."]}, "run_times": {"this_property": ["r²SCAN single point with electric field gradients (7 atoms, 2,673 k-points): 40 s on 16 vCPUs (Intel Xeon).", "r²SCAN single point with electric field gradients on a coarser k-mesh as a check (7 atoms, 1,323 k-points): 71 s on 4 vCPUs (Intel Xeon).", "r²SCAN single point (7 atoms, 576 k-points): 11 s on 16 vCPUs (AMD EPYC).", "Together these used 18 vCPU-minutes."]}}